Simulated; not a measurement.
{"formula": "GdBi3O4Cl4", "space_group": "Pmm2", "property": "band gap", "method": {"name": "HSE06, without phonons or spin–orbit coupling, but for the values that name the coupling", "program": "dft", "known_error": "In our tests on 56 compounds of Tl, Pb or Bi, HSE06 without spin–orbit coupling missed the measured gap by 0.5 eV on average, and was usually too wide."}, "notes": ["Whether the gap is direct is judged in the zone of the magnetic cell, which is twice as large as the crystal's primitive cell and folds its bands.", "That is with the moments along c, and is only an estimate, since a magnet's band edges may be other states in the two methods.", "The remaining notes are on the crystal's structure and ground state.", "r²SCAN+rVV10 can choose the wrong magnetic order, or give one to a crystal that really has none."], "caution": "The crystal's structure or ground state is in some doubt; see the notes after the results.", "values": {"band_gap_eV": 3.8, "gap_type": "direct", "least_direct_gap_eV": 3.8, "band_gap_with_spin_orbit_eV": 3.36}, "structure": {"cell": {"a": 3.874, "b": 7.789, "c": 7.279}, "sites": [["Gd", "1a", 0, 0, 0], ["Bi", "1b", 0, 0.5, 0.0117], ["Bi", "2h", 0.5, 0.2466, 0.3459], ["O", "1c", 0.5, 0, 0.1792], ["O", "1d", 0.5, 0.5, 0.175], ["O", "2g", 0, 0.2533, 0.1755], ["Cl", "1a", 0, 0, 0.5387], ["Cl", "1b", 0, 0.5, 0.5359], ["Cl", "2h", 0.5, 0.2296, 0.8302]], "relaxed_in": "r²SCAN+rVV10", "starting_structure": "a calculated one, made by putting other elements into a structure from the Materials Project or the Crystallography Open Database and relaxing it with the learned potential PET-OMat"}, "ground_state": {"method": "r²SCAN+rVV10", "program": "dft", "energy_above_hull_meV_per_atom": 0, "band_gap_eV": 3.2, "band_gap_with_spin_orbit_eV": 2.76, "magnetic_order": "antiferromagnetic"}, "notes_on_the_results": {"notes": ["The gap with spin–orbit coupling is HSE06's, less the 0.44 eV that the coupling takes from the gap in r²SCAN+rVV10 on this structure.", "The remaining notes are on the crystal's structure and ground state.", "The crystal's strongest bonds, judged by their lengths, formed layers before its relaxation, and now form a three-dimensional network."]}, "run_times": {"this_property": ["HSE06 single point with band energies (24 atoms, 3×3×3 k-mesh, bands at 7 k-points, spin-polarised): 60 s on 16 vCPUs (AMD EPYC)."]}}